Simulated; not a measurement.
{"formula": "GeSe", "space_group": "Pnma", "property": "relaxed structure and ground state", "method": {"name": "B3LYP", "program": "dft", "in_general": "The crystal is relaxed with density functional theory in a plane-wave PAW code, using B3LYP, a hybrid functional that was fitted to molecules, with a fifth of exact exchange, with spin. DFT starts from a learned potential's guess (PET-MAD or PET-OMat) where that lies near the starting structure, and from the starting structure too where the guess goes far. A few collinear magnetic orders are tried wherever a moment survives, and the relaxation keeps the starting symmetry unless such an order lowers it. All this is at 0 K, for perfectly ordered crystals, without zero-point energy, spin–orbit coupling, a Hubbard U or long-range dispersion forces. Here r²SCAN relaxes each crystal first and searches its magnetic orders. B3LYP then relaxes it again on a coarser k-mesh, and its energy is corrected to the usual mesh by the change that r²SCAN shows between the two. In HSE06, where we tested it, that leaves an error of about 2 meV per atom in an insulator, and up to 20 in a metal. Where both functionals give a crystal no moments and a gap of over 0.15 eV, and r²SCAN shows that the coarser mesh displaces its structure, that is corrected in the same way."}, "caution": "Some of these results are doubtful; see the notes after them.", "values": {"volume_Å3_per_atom": 30.32, "density_g_per_cm3": 4.15, "formation_energy_eV_per_atom": -0.233, "band_gap_eV": 2.35, "least_direct_gap_eV": 2.35, "magnetic_order": "none"}, "structure": {"cell": {"a": 12.608, "b": 3.839, "c": 5.01}, "sites": [["Ge", "4c", 0.1434, 0.25, 0.1643], ["Se", "4c", 0.3391, 0.25, 1.0078]], "relaxed_in": "B3LYP", "starting_structure": "a measured one from the Crystallography Open Database", "before_relaxation": {"space_group": "Pnma", "cell": {"a": 10.79, "b": 3.82, "c": 4.38}, "sites": [["Ge", "4c", 0.121, 0.25, 0.106], ["Se", "4c", 0.352, 0.25, 0.997]]}}, "measured": ["Measured at an unlisted temperature: a = 10.790 Å, b = 3.820 Å and c = 4.380 Å (Okazaki, Journal of the Physical Society of Japan 13, 1151, 1958; COD 1528768). The relaxed volume is 34.3% larger. In the measured cell, the relaxed fractional coordinates put every atom within 0.36 Å of its measured place."], "notes_on_the_results": {"notes": ["Relaxed GeSe: space group Pnma, 8 atoms in the primitive cell, 30.32 Å³ per atom, 4.15 g/cm³", "Neighbours: Ge has 3 Se at 2.59 Å [GeSe₃ trigonal pyramid]. Se has 3 Ge at 2.59 Å. The shortest Ge–Ge distance is 3.84 Å.", "The strongest bonds, judged by their lengths, form layers, and the shortest contact between those is Ge–Se at 4.17 Å.", "Formation energy: −0.233 eV per atom, from Ge (space group Fd-3m) and trigonal Se (space group P3_121).", "Magnetism: no moments.", "r²SCAN had relaxed the crystal to 24.78 Å³ per atom.", "Band gap (B3LYP): 2.35 eV, direct, at Γ. On this structure r²SCAN's gap is 1.51 eV, and direct."], "on_the_method": {"caveats": ["Its layers, chains or molecules are all but unbound in this functional, so its volume probably depends on where the relaxation stopped."]}}, "run_times": {"this_calculation": ["r²SCAN single point, 3 runs (8 atoms): from 10 s (30 k-points) to 42 s (50 k-points, spin-polarised) on 4 vCPUs (Intel Xeon), summing to 82 s.", "r²SCAN relaxation (8 atoms, 50 k-points, 9 steps): 81 s on 4 vCPUs (Intel Xeon).", "r²SCAN relaxation (8 atoms, 210 k-points, 7 steps): 47 s on 16 vCPUs (AMD EPYC).", "B3LYP relaxation, 2 runs (8 atoms): 1.7 min (30 k-points, 4 steps) and 3.0 min (24 k-points, 9 steps) on 16 vCPUs (AMD EPYC).", "r²SCAN single point with band energies, 2 runs (8 atoms, 40 k-points): 17 s (bands at 14 k-points) and 39 s (bands at 86 k-points) on 4 vCPUs (Intel Xeon).", "B3LYP single point with band energies (8 atoms, 36 k-points, bands at 4 k-points): 67 s on 16 vCPUs (AMD EPYC).", "Together these used 2.0 vCPU-hours."]}}